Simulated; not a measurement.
{"formula": "Tl3NpSn2Se6", "space_group": "C2/m", "property": "band gap", "method": {"name": "HSE06, without phonons or spin–orbit coupling", "program": "dft", "known_error": "In our tests HSE06 left no gap in two magnets that are measured to have one of about 1 eV or more."}, "notes": ["The calculation keeps the crystal's symmetry, so it could miss a gap that needs orbitals or charges to order, or atoms to pair.", "The remaining notes are on the crystal's structure and ground state.", "A partly filled 5f shell has several states in r²SCAN, and a calculation can end in one that is up to 0.1 eV per atom above the lowest, with another gap and another ranking of the magnetic orders.", "The ground state's moments on neptunium are the spins alone, without the orbital moments that spin–orbit coupling brings. The real moments on neptunium, and their order, may be quite different, or they may vanish.", "r²SCAN+rVV10 can give a metal moments that are too large, or that the real one lacks, and can choose the wrong order."], "caution": "The crystal's structure or ground state is in some doubt; see the notes after the results.", "structure": {"cell": {"a": 7.312, "b": 12.598, "c": 7.882, "beta": 107.54}, "sites": [["Tl", "2a", 0, 0, 0], ["Tl", "4g", 0, 0.3302, 0], ["Np", "2d", 0, 0.5, 0.5], ["Sn", "4h", 0, 0.1663, 0.5], ["Se", "4i", 0.2478, 0, 0.711], ["Se", "8j", 0.2293, 0.3385, 0.7062]], "relaxed_in": "r²SCAN+rVV10", "starting_structure": "a calculated one from the Alexandria database"}, "values": {"band_gap_eV": 0.0}, "ground_state": {"method": "r²SCAN+rVV10", "program": "dft", "energy_above_hull_meV_per_atom": 21, "band_gap_eV": 0.0, "band_gap_with_spin_orbit_eV": 0.0, "magnetic_order": "ferromagnetic", "kind_of_order_is_decided_in_this_method": false}, "notes_on_the_results": {"notes": ["It isn't counted as a half-metal in HSE06: the minority spin has a gap of 1.27 eV, but the Fermi level lies at or beyond its lower edge.", "The remaining notes are on the crystal's structure and ground state.", "The magnetic order is undecided, since the states that were compared may fill their orbitals differently.", "The ground state's Fermi level lies about 0.4 eV below a gap of about 0.4 eV, with 1 hole between them for every 12 atoms. r²SCAN puts the filled 5f levels of neptunium too high and the empty ones too low, which can close a gap, and then makes its magnetic order unreliable.", "Spin–orbit coupling takes the ground state's density of states at the Fermi level from 0.50 to 0.34 per eV per atom. So large a change may come from a sharp peak, and is then unreliable."]}, "run_times": {"this_property": ["HSE06 single point with band energies (12 atoms, 45 k-points, bands at 14 k-points, spin-polarised): 53 min on 16 vCPUs (Intel Xeon).", "HSE06 single point with band energies (12 atoms, 45 k-points, bands at 14 k-points, spin-polarised): 25 min on 32 vCPUs (Intel Xeon).", "PBEsol+U single point, 3 runs (12 atoms, 8 k-points, spin-polarised): 19 s to 3.3 min each on 4 vCPUs (Intel Xeon), summing to 5.9 min.", "PBEsol+U search for the lowest filling of the orbitals (12 atoms, 8 k-points, spin-polarised, light settings): 3.5 min on 4 vCPUs (Intel Xeon).", "Together these used 28 vCPU-hours."]}}